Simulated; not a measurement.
{"title": "GeH₃(g) + H* → GeH₄(g), at a surface Si atom on H-covered Si(110)", "sort": "abstraction by a radical", "process": "epitaxy on Si from the vapour, or its doping, pretreatment or contamination", "equation": "GeH₃(g) + H* → GeH₄(g)", "surface": "H-covered Si(110): unreconstructed. Each dangling bond bears H. The site is a surface Si atom. In the equation, * marks a group on the surface.", "molecules": ["the germyl radical"], "series": [{"series": "abstraction by a radical, as the reaction changes (crystal: Si; face: (110); cover of the other sites: H; at a surface Si atom)", "what_changes": "the reaction", "here": "GeH₃(g) + H* → GeH₄(g)"}, {"series": "abstraction by a radical, as the face changes (reaction: GeH₃(g) + H* → GeH₄(g); crystal: Si; cover of the other sites: H; at a surface Si atom)", "what_changes": "the face", "here": "(110)"}, {"series": "abstraction by a radical, as the crystal changes (reaction: GeH₃(g) + H* → GeH₄(g); face: (110); cover of the other sites: H)", "what_changes": "the crystal", "here": "Si, at a surface Si atom"}], "method": {"slab": "The slab has 5 atomic layers, and was built at the bulk's r²SCAN+rVV10 lattice constants. Its lowest layer is held, as is the underside's ending of H. The top's reconstruction and cover were chosen, and weren't tested against others. For this record DFT relaxed all but the 24 held atoms of the slab's 84 (Si₆₀H₂₄), in a periodic cell of 11.53 by 10.87 Å at 90° (1.25 nm²) that is 25 Å high.", "dft": "Plane-wave PAW DFT in our DFT code, with a cutoff of 510 eV (around which the plane waves fade out), a 2×2 mesh of k-points shifted from Γ by 0.5 and 0.5 of a step, Gaussian smearing of 0.02 eV and a dipole correction. Each gas is one molecule in a box, at the same cutoff. Structures were converged on r²SCAN+rVV10's own forces, to 0.03 eV/Å unless a doubt says otherwise, by our optimiser, in which a learned potential only chooses the next point. Each energy is then a single point with a search for lower electronic states, magnetic ones included. The values in HSE06-D3(BJ), rev-vdW-DF2 and RPBE are such single points on r²SCAN+rVV10's structures, and not those methods' own minima or saddles. RPBE has no dispersion term, so can put a state that dispersion binds, as it does a large adsorbed molecule, far too high. The values on a finer k-mesh are single points on the same structures. VASP 6.6.1 repeated r²SCAN+rVV10's single points, with its own PAW datasets and a cutoff of 600 eV.", "search": "Paths were searched with the potential PET-MAD (PET-MAD-S 1.6, learned from r²SCAN without spin), with D3(BJ) added. From 1 choice of reacting atoms it relaxed 80 poses with the bonds half made, tried to climb from 7 of them to saddles, and drove the bonds from 10 other starts, and found 10 paths, repeats included. One of the lowest paths was then tried in DFT. A lower path, or another reaction altogether, may exist. Any barrier between the gas and the path's start wasn't searched for in DFT.", "clusters": "A value “on a cluster” is the slab's in HSE06-D3(BJ), plus the named method's less HSE06-D3(BJ)'s on H13GeSi4, which is cut from each structure around the reacting atoms, with H on its 7 cut bonds. A gas is its own cluster. Those runs are our DFT code's, all-electron and scalar-relativistic, with the functionals in x2c-TZVPPall with added diffuse functions, and with no counterpoise correction. CCSD(T) is on restricted Hartree–Fock orbitals, with a frozen core and frozen natural orbitals, in x2c-TZVPPall, and MP2 adds the step to x2c-QZVPPall with diffuse functions, without extrapolating. Whatever the cluster leaves out, such as most of a molecule's binding by dispersion, stays the hybrid's. As a test of the cut, the change from r²SCAN+rVV10 to HSE06-D3(BJ) in the reaction energy differs by 0.04 eV between cluster and slab, or 17% of that value.", "zero_point_terms": "They are harmonic, from the vibrations of 11 atoms at and around the reacting bonds, with all the others held. Each is for r²SCAN+rVV10's own states, and needn't suit a method whose value is between others."}, "known_errors": ["This sort of step missed our check against measurements. Against 3 measured activation energies for an H atom to take hydrogen from silicon or diamond, with zero-point terms added and the lowest of our mechanisms for each, r²SCAN+rVV10 was off by 0.15 eV on average (131% of their mean size), and too low in each. Most of that error is diamond's, as silicon has almost no barrier.", "In 94 random steps of this kind, a second search with two to four times the tries found a path more than 0.1 eV lower, or one with no barrier, in 6, where barriers averaged 1.0 eV. Six slower ones hadn't ended, and neither search can find a mechanism that wasn't among its routes.", "On our structures, mostly of non-metals, VASP's single points repeated 133 of r²SCAN+rVV10's barriers to 0.008 eV on average (1% of their mean size), and 159 reaction energies to 0.012 eV (1%). A finer k-mesh moved such values by under 0.01 eV on average (under 1%), and by 0.17 eV at most.", "Energies are electronic ones, extrapolated to no smearing, with no zero-point, thermal or entropy terms and no spin–orbit coupling. They hold for this slab and coverage, and the slab's size wasn't varied for this case."], "reacting_bonds": {"site_and_mechanism": "the radical bonds to the H atom", "bonds_to_form": ["Ge85–H83"], "bonds_to_break": ["Si5–H83"]}, "outcome": "No barrier was found along this path. DFT followed it downhill to the reacted state. It starts 0.18 eV below the reactants apart, with the gas's nearest atom 2.7 Å from one of the surface's. That took a rough scan of the bonds' lengths out of a shallow minimum, which rose by no more than 0.01 eV. The path's largest rise is from the path's end to the products apart.", "values": [{"quantity": "barrier from the path's start to its end", "definition": "No saddle was found, in r²SCAN+rVV10. The other methods didn't test that.", "eV": {"r²SCAN+rVV10": 0.0}}, {"quantity": "largest rise", "definition": "Each method's own largest rise from one state to a later one, between the reactants and the products, among the states that it calculated. In r²SCAN+rVV10 it's from the path's end to the products apart.", "eV": {"r²SCAN+rVV10": 0.15, "CCSD(T) on a cluster": 0.21, "HSE06-D3(BJ)": 0.25, "rev-vdW-DF2": 0.16, "RPBE": 0.09, "ωB97M-V on a cluster": 0.21, "r²SCAN+rVV10 on a finer k-mesh": 0.15, "r²SCAN+rVV10 in VASP": 0.16}, "agreement": "The slab's 3 methods with dispersion span 0.10 eV, or 67% of r²SCAN+rVV10's value.", "zero_point_term_to_add_eV": {"r²SCAN+rVV10": -0.02}}, {"quantity": "adsorption energy", "definition": "The energy of the path's start less that of the reactants apart. It's negative where the gas binds, before it reacts. Only places near the reacting sites were searched.", "eV": {"r²SCAN+rVV10": -0.18, "CCSD(T) on a cluster": -0.21, "HSE06-D3(BJ)": -0.29, "rev-vdW-DF2": -0.21, "RPBE": 0.09, "ωB97M-V on a cluster": -0.22, "r²SCAN+rVV10 on a finer k-mesh": -0.18, "r²SCAN+rVV10 in VASP": -0.19}, "agreement": "The slab's 3 methods with dispersion agree on the sign, and span 0.11 eV, or 61% of r²SCAN+rVV10's value. RPBE, without dispersion, has the opposite sign to r²SCAN+rVV10.", "zero_point_term_to_add_eV": {"r²SCAN+rVV10": 0.02}}, {"quantity": "reaction energy", "definition": "The energy of the products apart less that of the reactants apart. It's negative where the step releases energy. The surface after was relaxed from this path's end, and may not be in its lowest form.", "eV": {"r²SCAN+rVV10": -0.26, "CCSD(T) on a cluster": -0.26, "HSE06-D3(BJ)": -0.29, "rev-vdW-DF2": -0.26, "RPBE": -0.28, "ωB97M-V on a cluster": -0.19, "r²SCAN+rVV10 on a finer k-mesh": -0.27, "r²SCAN+rVV10 in VASP": -0.25}, "agreement": "The slab's 3 methods with dispersion agree on the sign, and span 0.03 eV, or 12% of r²SCAN+rVV10's value. RPBE, without dispersion, has the same sign as r²SCAN+rVV10.", "zero_point_term_to_add_eV": {"r²SCAN+rVV10": 0.05}}, {"quantity": "reaction energy before anything leaves", "definition": "The energy of the path's end less that of the reactants apart.", "eV": {"r²SCAN+rVV10": -0.42, "CCSD(T) on a cluster": -0.47, "HSE06-D3(BJ)": -0.53, "rev-vdW-DF2": -0.43, "RPBE": -0.16, "ωB97M-V on a cluster": -0.41, "r²SCAN+rVV10 on a finer k-mesh": -0.42, "r²SCAN+rVV10 in VASP": -0.41}, "agreement": "The slab's 3 methods with dispersion agree on the sign, and span 0.11 eV, or 26% of r²SCAN+rVV10's value. RPBE, without dispersion, has the same sign as r²SCAN+rVV10.", "zero_point_term_to_add_eV": {"r²SCAN+rVV10": 0.07}}, {"quantity": "desorption energy of what leaves", "definition": "The energy of the products apart less that of the path's end. It includes the surface's relaxation afterwards, and no barrier to it was searched for.", "eV": {"r²SCAN+rVV10": 0.15, "CCSD(T) on a cluster": 0.21, "HSE06-D3(BJ)": 0.25, "rev-vdW-DF2": 0.16, "RPBE": -0.12, "ωB97M-V on a cluster": 0.21, "r²SCAN+rVV10 on a finer k-mesh": 0.15, "r²SCAN+rVV10 in VASP": 0.16}, "agreement": "The slab's 3 methods with dispersion agree on the sign, and span 0.10 eV, or 67% of r²SCAN+rVV10's value. RPBE, without dispersion, has the opposite sign to r²SCAN+rVV10.", "zero_point_term_to_add_eV": {"r²SCAN+rVV10": -0.02}}], "states": {"about": "All of these are r²SCAN+rVV10's, unless a key names another method. An atom's number is its place in the cell, and a bonded neighbour is any atom within about 1.3 times the sum of the covalent radii, which at a saddle can be a mere contact. Energies count from the surface before the step, with any arriving gas far away. Stiff vibrations are the harmonic ones above 1300 cm⁻¹, of the atoms around the reacting bonds alone. Bader's charges are left out where their basins were doubtful, and on a slab with covalent bonds between like atoms, where their signs can mislead. Löwdin's are on another scale, and are too positive by the electrons that their orbitals miss, as their mean shows. Atoms' moments are Hirshfeld's. A slab's gap and edges are those of the whole thin slab at its k-points, surface states and underside included, so they aren't the material's own. Those points omit Γ, so they can overstate even the slab's gap, and serve only to compare states. Where a molecule has no bound empty level, its LUMO is a state of its box. The dipole is the whole cell's, and is positive where its positive end is on top.", "in_order": [{"state": "the surface before the step", "is": "a minimum", "lengths_Å": {"Si5–H83": 1.5}, "stiff_vibrations_per_cm": [2146, 2147, 2152], "bonded_neighbours_Å": {"Si5": "H83 1.50, Si2 2.34, Si3 2.34, Si17 2.35", "H83": "Si5 1.50"}, "loewdin_charges_e": {"Si5": 0.14, "H83": -0.05, "mean of all atoms": 0.04}, "gap_eV": {"r²SCAN+rVV10": 2.07, "HSE06-D3(BJ)": 2.5}, "band_edges_from_the_vacuum_eV": {"r²SCAN+rVV10": {"highest_filled": -5.29, "lowest_empty": -3.23}, "HSE06-D3(BJ)": {"highest_filled": -5.52, "lowest_empty": -3.02}}, "dipole_e_Å": 0.0}, {"state": "the arriving gas", "is": "a molecule of GeH₃", "stiff_vibrations_per_cm": [2100, 2148, 2149], "bonded_neighbours_Å": {"Ge85": "H88 1.52, H86 1.53, H87 1.53"}, "loewdin_charges_e": {"Ge85": 0.27, "mean of all atoms": 0.04}, "moments_muB": {"molecule": 1.0, "Ge85": 0.84}, "homo_lumo_gap_eV": {"r²SCAN+rVV10": 2.31, "HSE06-D3(BJ)": 2.74}}, {"state": "the path's start", "is": "a minimum", "energy_eV": -0.18, "lengths_Å": {"Ge85–H83": 2.66, "Si5–H83": 1.51}, "stiff_vibrations_per_cm": [1962, 2079, 2126, 2130, 2146, 2148], "bonded_neighbours_Å": {"Si5": "H83 1.51, Si2 2.34, Si3 2.34, Si17 2.35", "H83": "Si5 1.51", "Ge85": "H87 1.53, H86 1.53, H88 1.53"}, "loewdin_charges_e": {"Si5": 0.14, "H83": -0.06, "Ge85": 0.24, "mean of all atoms": 0.04}, "moments_muB": {"cell": 1.0, "Ge85": 0.68}, "gap_eV": {"r²SCAN+rVV10": 1.76, "HSE06-D3(BJ)": 2.19}, "dipole_e_Å": -0.04}, {"state": "the path's end", "is": "a minimum", "energy_eV": -0.42, "lengths_Å": {"Ge85–H83": 1.52, "Si5–H83": 3.1}, "stiff_vibrations_per_cm": [2127, 2149, 2151, 2155, 2163, 2166], "bonded_neighbours_Å": {"Si5": "Si3 2.33, Si2 2.33, Si17 2.33", "H83": "Ge85 1.52", "Ge85": "H87 1.52, H86 1.52, H88 1.52, H83 1.52"}, "loewdin_charges_e": {"Si5": 0.02, "H83": -0.06, "Ge85": 0.37, "mean of all atoms": 0.04}, "moments_muB": {"cell": 1.0, "Si5": 0.56}, "gap_eV": {"r²SCAN+rVV10": 1.19, "HSE06-D3(BJ)": 1.52}, "dipole_e_Å": -0.01}, {"state": "the surface after the step", "is": "a minimum", "stiff_vibrations_per_cm": [2150, 2152], "bonded_neighbours_Å": {"Si5": "Si3 2.33, Si2 2.33, Si17 2.33"}, "loewdin_charges_e": {"Si5": 0.02, "mean of all atoms": 0.04}, "moments_muB": {"cell": 1.0, "Si5": 0.59}, "gap_eV": {"r²SCAN+rVV10": 1.21, "HSE06-D3(BJ)": 1.55}, "band_edges_from_the_vacuum_eV": {"r²SCAN+rVV10": {"highest_filled": -5.07, "lowest_empty": -3.86}, "HSE06-D3(BJ)": {"highest_filled": -5.26, "lowest_empty": -3.71}}, "dipole_e_Å": -0.01}, {"state": "the leaving gas", "is": "a molecule of GeH₄", "lengths_Å": {"Ge85–H83": 1.52}, "stiff_vibrations_per_cm": [2165, 2175, 2175, 2176], "bonded_neighbours_Å": {"H83": "Ge85 1.52", "Ge85": "H83 1.52, H88 1.52, H86 1.52, H87 1.52"}, "loewdin_charges_e": {"H83": -0.04, "Ge85": 0.39, "mean of all atoms": 0.04}, "homo_lumo_gap_eV": {"r²SCAN+rVV10": 8.5, "HSE06-D3(BJ)": 8.66}}]}, "structures": {"about": "Positions in Å of the reacting groups and the atoms that hold them, with the vacuum along +z. The slab is periodic in its plane, so two bonded atoms may be printed a cell apart. The minima and saddles are r²SCAN+rVV10's.", "the path's start": "Si2 3.84 1.37 14.88; Si3 7.69 1.37 14.88; Si5 5.76 2.71 14.87; Si17 5.76 4.08 12.96; H83 5.76 3.61 16.09; Ge85 5.74 5.22 18.20; H86 6.95 4.63 18.92; H87 4.44 4.67 18.77; H88 5.76 6.75 18.25", "the path's end": "Si2 3.84 1.37 14.89; Si3 7.69 1.37 14.89; Si5 5.77 2.68 14.82; Si17 5.77 4.08 12.97; H83 5.81 4.55 17.29; Ge85 5.78 5.48 18.50; H86 7.01 5.23 19.37; H87 4.52 5.22 19.31; H88 5.79 6.93 18.02"}, "run_times": ["relaxations with the learned potential PET-MAD and D3(BJ) (84 atoms): 15 s on 8 vCPUs (Intel Xeon).", "search for the step's paths with the learned potential PET-MAD and D3(BJ) (88 atoms): 526 s on 16 vCPUs (AMD EPYC).", "r²SCAN+rVV10 relaxation in our DFT code, with the learned potential PET-MAD choosing the steps, 3 runs (83 to 88 atoms): 29 to 498 s each on 16 vCPUs (AMD EPYC, AMD EPYC 9755).", "r²SCAN+rVV10 single point in our DFT code, with a search for lower electronic states, 6 runs (83 to 88 atoms): 43 to 254 s each on 16 vCPUs (AMD EPYC, Intel Xeon).", "r²SCAN+rVV10 relaxation of a molecule in our DFT code, with the learned potential PET-MAD choosing the steps, 2 runs (4 to 5 atoms): 30 s each on 8 vCPUs (AMD EPYC, AMD EPYC 9755).", "r²SCAN+rVV10 single point of a molecule in our DFT code, with a search for lower electronic states, 4 runs (4 to 5 atoms): 21 to 56 s each on 8 vCPUs (AMD EPYC, AMD EPYC 9755).", "r²SCAN+rVV10 search for saddles and their ends in our DFT code, with the learned potential PET-MAD choosing the steps (88 atoms): 1,322 s on 16 vCPUs (AMD EPYC 9755).", "rev-vdW-DF2 single point of a molecule in our DFT code, with a search for lower electronic states, 2 runs (4 to 5 atoms): 15 to 24 s each on 8 vCPUs (AMD EPYC, AMD EPYC 9755).", "RPBE single point of a molecule in our DFT code, with a search for lower electronic states, 2 runs (4 to 5 atoms): 9 to 12 s each on 8 vCPUs (AMD EPYC, AMD EPYC 9755).", "HSE06-D3(BJ) single point of a molecule in our DFT code, with a search for lower electronic states, 2 runs (4 to 5 atoms): 12 to 31 s each on 8 vCPUs (AMD EPYC, AMD EPYC 9755).", "rev-vdW-DF2 single point in our DFT code, with a search for lower electronic states (84 atoms): 37 s on 16 vCPUs (AMD EPYC).", "RPBE single point in our DFT code, with a search for lower electronic states (84 atoms): 26 s on 16 vCPUs (AMD EPYC).", "HSE06-D3(BJ) single point in our DFT code, with a search for lower electronic states (84 atoms): 14 s on one H200.", "rev-vdW-DF2 single points on 3 structures in our DFT code, with a search for lower electronic states (88 atoms): 165 s on 16 vCPUs (AMD EPYC).", "RPBE single points on 3 structures in our DFT code, with a search for lower electronic states (88 atoms): 209 s on 16 vCPUs (Intel Xeon).", "HSE06-D3(BJ) single points on 3 structures in our DFT code, with a search for lower electronic states (88 atoms): 1,416 s on 16 vCPUs (AMD EPYC 9755).", "r²SCAN+rVV10 single points on 3 structures in our DFT code, with a search for lower electronic states (88 atoms): 1,251 s on 16 vCPUs (AMD EPYC 9755).", "r²SCAN+rVV10 force constants by finite differences in our DFT code, 4 runs (83 to 88 atoms): 274 to 2,189 s each on 16 vCPUs (AMD EPYC, Intel Xeon, Intel Xeon 6975P-C).", "r²SCAN+rVV10 force constants by finite differences in our DFT code, 2 runs (4 to 5 atoms): 95 to 146 s each on 8 vCPUs (AMD EPYC, AMD EPYC 9755).", "single points of a molecule or a capped cluster in HSE06-D3(BJ), ωB97M-V, r²SCAN+rVV10, in a triple-zeta basis, in our DFT code, 6 runs (4 to 18 atoms): 4 to 77 s each on 8 vCPUs (AMD EPYC, Intel Xeon).", "CCSD(T) of a molecule or a capped cluster in a triple-zeta basis, with MP2 in a quadruple-zeta one, in our DFT code, 4 runs (4 to 14 atoms): 5 to 223 s each on 8 vCPUs (AMD EPYC, Intel Xeon).", "CCSD(T) of a molecule or a capped cluster in a triple-zeta basis, with MP2 in a quadruple-zeta one, in our DFT code, 2 runs (18 atoms): 80 to 100 s each on 16 vCPUs (AMD EPYC)."]}